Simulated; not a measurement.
{"formula": "NiRh2Sn4", "space_group": "R-3m", "property": "orbital make-up of the electronic states", "method": {"name": "r²SCAN, with Löwdin's projections of the states", "program": "our DFT code", "known_error": "In our tests on 61 crystals, our DFT code and VASP agreed within 0.05 eV on a centre and 1 point on a share nine times in ten, but another choice of orbitals often changes a share by 10 to 60% of itself, and typically moves a centre by 0.1 eV, or by 0.3 for an early metal's d and 0.7 for a metal's p."}, "notes": ["Our DFT code projects the states on free atoms' orbitals, made orthogonal by Löwdin's method, and our own script averages over energy, so counts and shares are approximate.", "A shell's centre is the mean energy of the middle 80% of its filled states, over all its element's atoms, and its marks are the means around their 10% and 90% points. Its count includes its share of the bonds, so a formally empty shell has one too.", "Energies are from the Fermi level, and states are counted down to −12 eV, or −17 for Sn 5s and Sn 5p. A shell may have gaps between its marks, so its centre is a mean and needn't be a level. Weight in a distant band can pull a mark far out, and the centre too.", "Densities of states are of both spins, and are converged to about 5%, except beside narrow peaks and in dips. Those at the Fermi level are averaged over about 0.1 eV, so beside a steep edge they take in its tail.", "The rest of the states lies in shells that aren't named, such as most elements' outer s, or in no orbital, as between the atoms. Most metals' empty p shells aren't projected on, so their neighbours' counts and shares take in part of that weight.", "These states are calculated without spin–orbit coupling, which would split Sn 5p."], "structure": {"cell": {"a": 4.119, "c": 27.878}, "sites": [["Ni", "3a", 0, 0, 0], ["Rh", "6c", 0, 0, 0.0942], ["Sn", "6c", 0, 0, 0.1995], ["Sn", "6c", 0, 0, 0.3767]], "relaxed_in": "r²SCAN", "starting_structure": "a calculated one from the Alexandria database"}, "values": {"filled_shells": {"Ni 3d": {"electrons_per_atom": 8.9, "centre_eV": -1.78, "lower_mark_eV": -3.1, "upper_mark_eV": -0.9}, "Rh 4d": {"electrons_per_atom": 8.5, "centre_eV": -2.57, "lower_mark_eV": -4.5, "upper_mark_eV": -1.0}, "Sn 5s": {"electrons_per_atom": 1.4, "centre_eV": -7.53, "lower_mark_eV": -9.9, "upper_mark_eV": -2.8}, "Sn 5p": {"electrons_per_atom": 2.5, "centre_eV": -3.4, "lower_mark_eV": -7.4, "upper_mark_eV": -0.7}}, "states_at_the_fermi_level_per_eV_per_atom": 0.42, "mean_states_per_eV_per_atom_in_ranges_from_the_fermi_level": {"−1.5 to 0 eV": 0.9, "−0.3 to 0 eV": 0.45, "0 to 0.3 eV": 0.39, "0 to 1.5 eV": 0.36}, "shares_at_the_fermi_level_percent": {"Sn 5p": 38, "Rh 4d": 31, "Ni 3d": 17, "Sn 5s": 9, "the rest": 5}, "states_at_the_fermi_level_per_eV_per_atom_of_its_element": {"Ni 3d": 0.5, "Rh 4d": 0.46, "Sn 5s": 0.063, "Sn 5p": 0.28}}, "ground_state": {"method": "r²SCAN", "program": "our DFT code", "energy_above_hull_meV_per_atom": 59, "magnetic_order": "none"}, "notes_on_the_results": {"notes": ["Within 1.5 eV of the Fermi level the density of states, per eV and atom and averaged over about 0.1 eV, is highest (1.72) at −1.35 eV. Within 1.5 eV of the Fermi level it is lowest (0.34) at +0.95 eV."]}, "run_times": {"this_property": ["Our DFT code, r²SCAN single point with density of states (7 atoms, 10×10×10 k-mesh, 19×19×19 k-mesh for the density of states): 29 s on 16 vCPUs (AMD EPYC)."]}}